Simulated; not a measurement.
{"formula": "CuMgInTe3", "space_group": "Cm", "property": "point defect", "of": {"defect": "F on Te's site", "site": ["Te", "2a", 0.8448, 0, 0.5957]}, "method": {"name": "HSE06 supercell at one k-point, with the atoms held where r²SCAN+rVV10 left them after a search in PBEsol, and corrected for its size", "program": "VASP 6.6.1, with our DFT code for the band gap and the permittivities, and pydefect 0.10.1 for the correction"}, "notes": ["Charges from +1 to −1 were calculated, in a supercell of 48 atoms whose images lie 10.9 Å apart. There, at one mean-value k-point, away from Γ, VASP relaxed 13 defect structures with PBEsol, and then, with r²SCAN+rVV10, the best at each charge that the defect held. A relaxation stops, often at its first step in the second functional, once it is predicted to gain under 4 meV more in the first or 8 meV in the second, and that gain is counted. One that runs out of steps may have up to 50 meV left. The size correction (after Kumagai and Oba) uses a static permittivity of 10.5 to 11.0 by axis. Of three sites it is on the one that is lowest at a charge of +1, by 0.50 and 0.73 eV in PBEsol. Its other charges were started only there, and on another site its levels may differ.", "Only the nearest neighbours are listed, so longer bonds may be left out.", "The remaining notes are on the crystal's structure and ground state.", "r²SCAN+rVV10 puts Cu's and Ag's filled d levels too high, so such a compound's gap is typically 0.6 to 1.1 eV too narrow, and can close.", "With spin–orbit coupling a gap in r²SCAN+rVV10 is usually too narrow, so it needn't be nearer the real one than the gap without."], "caution": "Some of these results are doubtful; see the notes after them.", "structure": {"cell": {"a": 14.748, "b": 4.443, "c": 6.277, "beta": 115.18}, "sites": [["Cu", "2a", 0, 0, 0], ["Mg", "2a", 0.3384, 0, 0.3245], ["In", "2a", 0.6631, 0, 0.6373], ["Te", "2a", 0.1572, 0, 0.9131], ["Te", "2a", 0.4985, 0, 0.2042], ["Te", "2a", 0.8448, 0, 0.5957]], "relaxed_in": "r²SCAN+rVV10", "starting_structure": "a calculated one, made by putting other elements into a structure from the Materials Project or the Crystallography Open Database and relaxing it with the learned potential PET-OMat"}, "values": {"host_band_gap_eV": 1.42, "stable_charges": [1, 0, -1], "transition_levels": [{"charges": "+1/0", "above_valence_band_eV": 0.73, "below_conduction_band_eV": 0.69}, {"charges": "0/-1", "above_valence_band_eV": 0.76, "below_conduction_band_eV": 0.66}]}, "ground_state": {"method": "r²SCAN+rVV10", "program": "our DFT code", "energy_above_hull_meV_per_atom": 27, "magnetic_order": "none"}, "notes_on_the_results": {"notes": ["VASP then ran HSE06 on four of the defect's structures and on the perfect cell, with the atoms held. Those are the states that were stable in r²SCAN or might become so, and the hybrid hasn't tested any other charge. The valence-band top is the perfect cell's highest level, moved by r²SCAN's step from its k-point to the true top, and the gap of 1.4 eV is HSE06's by our DFT code. These values leave out spin–orbit coupling, which narrows the ground state's gap by 0.12 eV.", "As the Fermi level rises through the gap, the defect's charge goes from +1 to 0, then −1. (+1/0) lies 0.73 eV above the valence-band top and 0.69 eV below the conduction-band bottom. (0/−1) lies 0.76 eV above the valence-band top and 0.66 eV below the conduction-band bottom.", "Counting from the valence-band top, the study from r²SCAN+rVV10's energies, in the same gap, has (+1/0) at 0.57 eV; (0/−1) at 0.72 eV.", "At a charge of +1, it has 2 Mg at 1.91 Å, where Te had 1 Cu at 2.60 Å, 2 Mg at 2.78 Å and 1 In at 2.80 Å (of which 1 Cu is now 4.11 Å away and 1 In is now 3.95 Å away), and lies 1.1 Å off the site. At a charge of 0, with one unpaired electron and 56% of the atoms' spin on one In and one Te, it has 2 Mg at 1.91 Å, where Te had 1 Cu at 2.60 Å, 2 Mg at 2.78 Å and 1 In at 2.80 Å (of which 1 Cu is now 4.02 Å away and 1 In is now 3.30 Å away), and lies 1.2 Å off the site. At a charge of −1, it has 2 Mg at 1.89 Å, where Te had 1 Cu at 2.60 Å, 2 Mg at 2.78 Å and 1 In at 2.80 Å (of which 1 Cu is now 4.03 Å away and 1 In is now 3.13 Å away), and lies 1.4 Å off the site, and one In atom has moved 0.7 Å towards the defect's site.", "The charge 0 is stable by only 0.02 eV, which is within this method's error, so it may not be stable at all."], "on_the_method": {"known_error": "Twenty donors' levels were 0.13 eV from measured ones on average, but the eight deeper than 0.1 eV were 0.3 off and the worst 1.2."}}, "run_times": {"this_property": ["Our DFT code, r²SCAN single point, 2 runs (6 atoms): 12 s (48 k-points) and 22 s (192 k-points) on 4 vCPUs (AMD EPYC).", "Our DFT code, r²SCAN single point with band energies, 2 runs (6 atoms, 135 k-points): 18 s (bands at 22 k-points) and 35 s (bands at 164 k-points) on 4 vCPUs (AMD EPYC).", "Our DFT code, HSE06 single point with band energies (6 atoms, 72 k-points, bands at 3 k-points): 80 s on 16 vCPUs (AMD EPYC).", "Our DFT code, r²SCAN single point with band energies (6 atoms, 135 k-points, bands at 4 k-points): 12 s on 4 vCPUs (Intel Xeon 6975P-C).", "Our DFT code, r²SCAN DFPT Γ-point phonons, permittivity and Born charges with their ground state (6 atoms, 135 k-points, further k-points of its own for the field's response): 4.6 min on 4 vCPUs (Intel Xeon 6975P-C).", "pydefect, finite-size charge corrections, 17 runs: 1 to 3 s each on 4 vCPUs, summing to 32 s.", "Its runs, timed or not, include those on the perfect crystal, and the semilocal search for the defect's structures."]}}